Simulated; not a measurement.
{"formula": "Th8Co3IrSe4", "space_group": "R-3m", "property": "vacancy", "of": {"defect": "Se vacancy", "site": ["Se", "9e", 0.5, 0, 0], "charge": 0}, "method": {"name": "r²SCAN+rVV10 supercell, relaxed in a fixed cell", "program": "dft", "known_error": "In 25 pure metals the vacancy's energy was 0.3 eV from the measured one on average and up to 1.1 eV off; no alloy or metallic compound was checked, and of magnetic compounds only two oxides, whose O vacancies were 0.3 and 0.9 eV too high."}, "notes": ["It is in a supercell of 64 atoms that repeats every 11.8 Å.", "In the compound the chemical potential of Se is at most its element's, and wherever it is lower, the vacancy costs less by as much.", "An element's sites are numbered in the order in which the structure lists them.", "The values leave out spin–orbit coupling."], "values": {"formation_energy_with_its_atom_put_in_its_element_eV": 4.52, "the_same_with_no_atom_moved_eV": 4.54, "element_as": "trigonal Se (space group P3_121)", "change_of_net_moment_muB": 0.0}, "structure": {"cell": {"a": 8.065, "c": 21.81}, "sites": [["Th", "6c", 0, 0, 0.2353], ["Th", "18h", 0.1631, 0.8369, 0.0964], ["Co", "9d", 0.5, 0, 0.5], ["Ir", "3b", 0, 0, 0.5], ["Se", "3a", 0, 0, 0], ["Se", "9e", 0.5, 0, 0]], "relaxed_in": "r²SCAN+rVV10", "starting_structure": "a calculated one from the Alexandria database"}, "ground_state": {"method": "r²SCAN+rVV10", "program": "dft", "energy_above_hull_meV_per_atom": 35, "magnetic_order": "none"}, "notes_on_the_results": {"notes": ["Of the sites that DFT relaxed, the cheapest is Se2.", "Relaxing moves the nearest atoms: 6 Th by 0.01 Å outwards.", "A learned potential (PET-OMat) gave DFT its first guesses, and found no other low minimum by pushing the atoms around this vacancy. Also relaxed: Se1, 0.06 eV higher (its largest move is Th's 0.03 Å)."]}, "run_times": {"this_property": ["The learned potential PET-OMat, relaxations of a supercell with a vacancy (63 atoms, 2 defect positions): 38 s on 16 vCPUs (AMD EPYC).", "r²SCAN+rVV10 relaxation in a fixed cell, 3 runs (3×3×3 k-mesh): from 49 s (63 atoms, 5 steps) to 1.9 min (64 atoms, 4 steps) on 16 vCPUs, summing to 4.2 min.", "r²SCAN+rVV10 single point, 9 runs: from 28 s (16 atoms, 432 k-points) to 7.0 min (63 atoms, 3×3×3 k-mesh, spin-polarised) on 16 vCPUs, summing to 26 min.", "r²SCAN+rVV10 single point (16 atoms, 108 k-points): 42 s on 4 vCPUs (Intel Xeon).", "Together these used 8.3 vCPU-hours.", "Its runs, timed or not, include those on the perfect crystal, but not any shared ones behind its element's energy."]}}